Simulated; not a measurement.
{"formula": "LaP", "space_group": "Fm-3m", "property": "point defect", "of": {"defect": "P vacancy"}, "method": {"name": "HSE06 supercell at one k-point, with the atoms held where r²SCAN+rVV10 left them after a search in PBEsol, and corrected for its size", "program": "VASP 6.6.1, with our DFT code for the band gap and the permittivities, and pydefect 0.10.1 for the correction", "known_error": "Seven anion vacancies' levels were 0.5 eV from measured ones on average; those tests had no host whose gap r²SCAN closes."}, "notes": ["A shallow level's depth isn't the hybrid's own, since the model takes its mass and permittivity from the study in r²SCAN."], "caution": "Some of these results are doubtful; see the notes after them.", "values": {"host_band_gap_eV": 0.13, "stable_charges": [3, 2, 1, 0], "further_charges_may_be_stable": true, "transition_levels": [{"charges": "+3/+2", "above_valence_band_eV": 0.13, "below_conduction_band_eV": 0.0, "kind": "shallow donor"}, {"charges": "+2/+1", "above_valence_band_eV": 0.13, "below_conduction_band_eV": 0.0, "kind": "shallow donor"}, {"charges": "+1/0", "above_valence_band_eV": 0.13, "below_conduction_band_eV": 0.0, "kind": "shallow donor"}]}, "structure": {"cell": {"a": 6.05}, "sites": [["La", "4a", 0, 0, 0], ["P", "4b", 0.5, 0.5, 0.5]], "relaxed_in": "r²SCAN+rVV10", "starting_structure": "a measured one from the Crystallography Open Database"}, "ground_state": {"method": "r²SCAN+rVV10", "program": "our DFT code", "energy_above_hull_meV_per_atom": 0, "magnetic_order": "none"}, "notes_on_the_results": {"notes": ["Charges from +3 to +1 were calculated, in a supercell of 54 atoms whose images lie 12.8 Å apart. There, at one mean-value k-point, away from Γ, VASP relaxed five defect structures with PBEsol, and then, with r²SCAN+rVV10, the best at each charge that the defect held. A relaxation stops, often at its first step in the second functional, once it is predicted to gain under 4 meV more in the first or 8 meV in the second, and that gain is counted. One that runs out of steps may have up to 50 meV left. The size correction (after Kumagai and Oba) uses a static permittivity of 58. Across a direct gap of only 0.32 eV that permittivity may be too large, and so the correction too small. It may also be unconverged.", "VASP then ran HSE06 on three of the defect's structures and on the perfect cell, with the atoms held. Those are the states that were stable in r²SCAN or might become so, and the hybrid hasn't tested any other charge. The valence-band top is the perfect cell's highest level, moved by r²SCAN's step from its k-point to the true top, and the gap of 0.1 eV is HSE06's by our DFT code.", "As the Fermi level rises through the gap, the defect's charge goes from +3 to +2, then +1, then 0. (+3/+2) is shallow: no deeper state of its electron was found, and a hydrogen-like model with a calculated band mass of 0.16 free-electron masses binds it by under 0.01 eV. (+2/+1) is shallow: no deeper state of its electron was found, and a hydrogen-like model with a calculated band mass of 0.16 free-electron masses binds it by under 0.01 eV. (+1/0) is shallow: no supercell had that charge, and a hydrogen-like model with a calculated band mass of 0.16 free-electron masses binds it by under 0.01 eV. No negative state was found to be stable in the gap.", "Counting from the valence-band top, the study from r²SCAN+rVV10's energies, in the same gap, has (+3/+2) at 0.10 eV; (+2/+1) not settled; (+1/0) not settled. Not all of that study's levels are settled.", "At a charge of +3, its 6 nearest La (at first 3.03 Å away) move about 0.15 Å outwards.", "In HSE06 some of the charge is in a band at a charge of +1, so that state is left out.", "Much of the conduction-band bottom lies on La, whose 4f levels r²SCAN+rVV10 misplaces, so the defect's levels are less sure than usual. No run was made at a charge of 0, so a deeper state there isn't ruled out. No run was made at a negative charge, since the search stops where PBEsol shows no level of the defect's own for more electrons, so such a state isn't ruled out.", "These further numbers aren't settled. A state at a charge of +1 isn't counted, since some of the charge is in a band. If it is counted, then by HSE06's own states, at +3, +2 and +1, (+2/+1) lies 0.86 eV inside the conduction band. The energy of so spread an electron depends on the cell. At its one k-point, the perfect crystal's lowest empty level lies 0.81 eV above the conduction-band bottom, and the electron gains up to 0.09 eV by exchange with itself.", "With so narrow a gap in r²SCAN the bands are far from parabolic, so the band mass is rough, and so is a shallow level's depth.", "In r²SCAN+rVV10 the crystal's bands meet or nearly do, so its step to the valence-band top is rough.", "The remaining notes are on the crystal's structure and ground state.", "The ground state's bands, in r²SCAN+rVV10, touch or overlap only slightly, and that functional can close a real gap."]}, "run_times": {"this_property": ["Our DFT code, r²SCAN single point, 2 runs (2 atoms): 4 s (6×6×6 k-mesh) and 7 s (16×16×16 k-mesh) on 4 vCPUs (AMD EPYC).", "Our DFT code, r²SCAN single point with band energies, 4 runs (2 atoms): from 4 s (9×9×9 k-mesh, bands at 3 k-points) to 6 s (9×9×9 k-mesh, bands at 132 k-points) on 4 vCPUs (AMD EPYC), summing to 20 s.", "Our DFT code, HSE06 single point with band energies, 4 runs (2 atoms, 7×7×7 k-mesh): from 13 s (bands at 2 k-points) to 34 s (bands at 6 k-points) on 16 vCPUs (AMD EPYC), summing to 84 s.", "Our DFT code, r²SCAN DFPT Γ-point phonons, permittivity and Born charges with their ground state (2 atoms, 9×9×9 k-mesh, 14×14×14 k-mesh for the density and further k-points of its own for the field's response): 19 s on 4 vCPUs (AMD EPYC).", "pydefect, finite-size charge corrections, 10 runs: 2 to 3 s each on 4 vCPUs, summing to 21 s.", "Its runs, timed or not, include those on the perfect crystal, and the semilocal search for the defect's structures."]}}